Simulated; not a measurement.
{"material": "amorphous SiO₂/largely crystalline HfO₂ with an oxide layer of 75% Tc and 25% Zr", "family": "dipole layers between amorphous silica and largely crystalline hafnia", "design": {"dopant": "Tc", "codopant": "Zr", "share": 25}, "added_cations_1e14_per_cm2": {"Tc": 5.44, "Zr": 1.81}, "method": "Learned potentials made this structure. NEP89 quenched the two films, and PET-MAD relaxed them, and then, with every mass set to 25 u, melted the middle of the stack at 5000 K, held it at 3200 K for 4.5 ps, cooled it to 1400 K in 9 ps and then to 100 K, and relaxed it. r²SCAN at 500 eV (PAW, Γ point, dipole correction) then relaxed it for up to 12 steps, towards 0.12 eV/Å. Atoms tagged 0 stayed where the potentials put them, and those tagged 2 moved as one body. The undoped stacks' and crystalline oxides' values were calculated beforehand in the DFT code, with the same PAW files. A threshold shift is the vacuum step of a blank, which is the same stack with a layer of HfO₂, less this stack's. In trials with Tc alone, no chain of bonds joined the silica to the hafnia in 8 of 11 cells. The shift of such a cell is that of two separate faces with the oxide between them, and not of a bonded gate stack.", "check_against_measurements": "This method missed its check: for six elements, differences between mean shifts were 0.32 V off, where 0.25 was allowed and predicting no change gives 0.44. That supports a large change's direction, and not its size. The other quantities are unchecked. No measured shift was compared for Tc. No measured shift was compared for Zr.", "limits": "There is no silicon channel, gate metal or fixed charge, and the layer was put at the interface by hand. The potentials have no explicit long-range electrostatics. PET-MAD's energies favour large dipoles more than r²SCAN's do, so it probably exaggerates differences between layers. The slab's free faces can set its gap. The melt's height is fixed by an assumed volume for each oxide, which the added thickness mostly repeats.", "note": "This is one small glass. Its step scatters from glass to glass by 0.6 to 1.2 V, depending on the layer, so only the mean of many is a prediction. A state's shares are as the DFT code divides it among the atoms, and another division would give other shares.", "zero_of_the_shifts": "The blank only adds HfO₂ to HfO₂, which should shift nothing, yet its vacuum step lies 0.26 ± 0.05 V from that of the stack with no layer, for an unknown cause. So the zero of these shifts is unsure by about that much, and those from the blank were mostly more negative than the measured ones. This layer's mean shift is negative from the blank and positive from the stack with no layer, so the calculation doesn't show which way it moves a threshold.", "r2SCAN": {"vacuum_step_hafnia_less_silica_eV": 0.665, "slab_gap_eV": 0.48, "highest_filled_state_shares": {"Si": 0.0, "O": 0.94, "Hf": 0.06, "Tc": 0.0, "Zr": 0.0}, "lowest_empty_state_shares": {"Si": 0.01, "O": 0.49, "Hf": 0.0, "Tc": 0.49, "Zr": 0.01}, "threshold_shift_V": -1.913, "largest_force_left_eV_per_angstrom": 0.112, "dopants": {"Tc": {"effective_coordination_number": 3.94, "oxygen_bond_angstrom": 1.717, "share_of_its_oxygens_on_Si": 0.12, "share_of_its_oxygens_on_Hf": 0.24}, "Zr": {"effective_coordination_number": 5.01, "oxygen_bond_angstrom": 2.06, "share_of_its_oxygens_on_Si": 0.1, "share_of_its_oxygens_on_Hf": 0.8}}, "Si_O_Si_bridges": 44, "oxygens_on_one_Si": 8, "O_O_bonds": 0}, "structure_from_the_learned_potentials": {"cell_angstrom": [10.5, 10.5, 32.0], "elements": "Si O O O O O O Si O Si O O Si O Si Si O O O O O O O Si O Si Si Si O Si O O Si O Si O O O Si Si O O O O O O Si Si O O O O O O Si Si O O O O O Si Si O O O O Si O Si O Si Hf O O Hf O O Hf Hf Hf O O Hf O O Hf O O O O O O Hf Hf O O Hf O O O O O O O O Hf O O Hf O O Hf Hf O O Hf O O O O O O Hf O Hf O O O Hf O O O Hf Hf Hf Hf O O O O O Hf Hf O O O O Tc Tc O O O O O Tc O O O O O O O O Tc Zr O O O O Tc O Tc Zr O O O", "tags": "111010101010111010011001010101100011111010010110000111001101001101000001211112221112221121212212111211121112221221221211222121111212212121212222111111111111111111111111111111111", "positions_angstrom": [[8.175, 3.344, 11.868], [3.643, 8.523, 12.008], [8.038, 8.462, 18.595], [4.388, 4.452, 6.353], [7.691, 9.438, 14.601], [7.135, 4.186, 6.286], [6.541, 8.356, 20.616], [8.097, 5.47, 6.661], [4.406, 1.833, 12.151], [2.338, 1.19, 6.097], [9.694, 2.814, 11.761], [5.652, 2.505, 7.73], [5.691, 7.271, 9.847], [7.063, 6.463, 10.177], [8.689, 0.546, 21.807], [0.326, 8.301, 8.722], [8.997, 1.797, 20.754], [5.387, 7.601, 8.33], [7.51, 8.94, 7.264], [8.761, 8.82, 12.311], [8.301, 6.903, 14.104], [2.685, 3.723, 8.065], [7.8, 0.941, 7.854], [0.299, 1.839, 11.106], [9.202, 10.196, 5.708], [5.909, 1.34, 11.714], [0.176, 9.542, 6.04], [8.636, 5.327, 14.259], [9.549, 5.746, 5.96], [5.252, 8.915, 12.048], [6.194, 7.977, 13.01], [5.148, 8.707, 6.069], [6.307, 1.23, 8.502], [0.181, 9.492, 7.654], [2.322, 8.985, 11.072], [4.127, 5.999, 13.327], [9.734, 8.47, 9.915], [4.389, 6.466, 10.431], [7.372, 5.08, 9.387], [5.132, 10.328, 6.325], [8.113, 4.521, 12.972], [1.743, 5.409, 6.125], [5.978, 4.854, 8.567], [10.308, 5.228, 14.165], [0.517, 6.892, 7.932], [2.825, 10.49, 10.805], [3.072, 1.501, 11.319], [0.481, 6.482, 6.358], [0.49, 7.967, 5.572], [2.345, 2.781, 5.64], [3.814, 0.568, 5.78], [5.789, 8.705, 10.546], [1.797, 8.422, 9.61], [2.31, 9.307, 16.877], [2.765, 4.144, 6.495], [6.256, 7.944, 7.0], [7.797, 3.911, 10.395], [5.823, 10.38, 12.416], [8.501, 5.274, 8.237], [6.215, 1.287, 10.109], [6.557, 0.323, 5.662], [7.849, 10.387, 6.593], [7.74, 8.264, 13.449], [1.66, 1.881, 12.03], [1.267, 0.123, 5.468], [10.09, 0.36, 11.05], [5.297, 0.058, 7.951], [2.272, 2.344, 8.81], [1.971, 1.234, 7.681], [5.749, 4.013, 7.176], [7.004, 6.656, 6.381], [9.987, 9.26, 11.34], [9.972, 2.251, 26.097], [6.212, 0.091, 20.185], [7.031, 3.934, 22.868], [2.616, 3.683, 20.997], [4.616, 0.547, 22.657], [3.574, 4.0, 26.524], [2.131, 7.498, 25.002], [4.722, 5.748, 26.09], [5.773, 5.869, 22.397], [2.33, 4.473, 15.206], [6.4, 0.077, 17.836], [9.97, 5.75, 26.106], [5.972, 5.749, 24.505], [6.014, 0.498, 26.471], [2.88, 0.434, 21.313], [6.443, 2.697, 17.789], [8.822, 7.501, 26.532], [1.942, 0.229, 22.961], [8.825, 0.507, 26.532], [1.894, 4.078, 22.808], [8.823, 3.999, 26.527], [4.72, 9.246, 26.096], [2.914, 7.714, 21.004], [0.721, 9.243, 24.52], [4.084, 9.337, 20.878], [0.608, 5.758, 22.494], [5.317, 8.122, 18.214], [0.765, 4.002, 26.47], [7.137, 7.561, 22.855], [7.825, 1.742, 15.611], [9.796, 4.463, 21.869], [3.249, 9.247, 24.708], [1.861, 7.556, 22.81], [1.939, 5.739, 20.904], [8.102, 3.526, 17.28], [8.501, 2.251, 24.708], [0.765, 0.5, 26.47], [7.387, 7.5, 24.999], [2.229, 7.462, 19.097], [3.573, 7.498, 26.523], [9.972, 9.25, 26.107], [5.65, 9.296, 22.264], [8.5, 9.252, 24.721], [3.246, 5.749, 24.707], [5.507, 1.714, 19.174], [0.728, 2.249, 24.515], [7.257, 5.74, 20.951], [4.595, 6.342, 20.119], [0.72, 5.753, 24.518], [3.252, 2.247, 24.714], [6.014, 4.005, 26.471], [8.129, 3.908, 21.054], [3.574, 0.496, 26.527], [0.357, 9.312, 22.494], [4.279, 3.875, 19.038], [4.042, 2.115, 20.821], [6.436, 5.372, 18.037], [7.388, 0.501, 25.004], [4.555, 7.46, 22.447], [8.499, 5.751, 24.717], [6.013, 7.495, 26.466], [8.408, 7.545, 21.054], [7.385, 4.002, 24.998], [5.497, 2.412, 22.417], [4.72, 2.248, 26.103], [4.498, 4.232, 22.14], [5.974, 2.255, 24.52], [9.838, 7.442, 22.49], [0.764, 7.501, 26.48], [5.975, 9.244, 24.513], [2.136, 3.998, 24.998], [2.137, 0.497, 25.0], [9.833, 0.488, 22.917], [7.15, 2.168, 12.333], [1.525, 1.955, 20.683], [1.131, 1.02, 18.11], [6.501, 9.151, 18.859], [4.822, 5.483, 18.589], [3.792, 0.588, 18.603], [9.987, 0.59, 14.348], [0.952, 8.849, 11.973], [9.85, 6.734, 19.894], [3.78, 5.949, 17.357], [8.691, 0.28, 15.37], [3.423, 2.211, 9.902], [5.388, 4.202, 11.731], [2.617, 4.522, 11.599], [1.275, 4.022, 19.23], [3.001, 1.296, 15.985], [1.859, 7.11, 14.71], [1.546, 9.345, 20.86], [9.292, 10.171, 16.804], [2.554, 0.401, 17.335], [0.924, 6.087, 19.001], [8.856, 3.998, 19.137], [0.833, 2.336, 9.645], [0.57, 5.886, 16.879], [9.665, 2.381, 17.431], [4.105, 5.284, 11.814], [8.217, 4.729, 15.67], [1.188, 5.683, 15.249], [10.468, 2.477, 19.265], [7.232, 0.566, 22.621], [6.494, 2.682, 20.668], [8.988, 9.558, 21.122]]}, "structure_after_r2SCAN": {"cell_angstrom": [10.5, 10.5, 32.0], "elements": "Si O O O O O O Si O Si O O Si O Si Si O O O O O O O Si O Si Si Si O Si O O Si O Si O O O Si Si O O O O O O Si Si O O O O O O Si Si O O O O O Si Si O O O O Si O Si O Si Hf O O Hf O O Hf Hf Hf O O Hf O O Hf O O O O O O Hf Hf O O Hf O O O O O O O O Hf O O Hf O O Hf Hf O O Hf O O O O O O Hf O Hf O O O Hf O O O Hf Hf Hf Hf O O O O O Hf Hf O O O O Tc Tc O O O O O Tc O O O O O O O O Tc Zr O O O O Tc O Tc Zr O O O", "tags": "111010101010111010011001010101100011111010010110000111001101001101000001211112221112221121212212111211121112221221221211222121111212212121212222111111111111111111111111111111111", "positions_angstrom": [[8.18, 3.348, 11.853], [3.629, 8.507, 11.997], [8.01, 8.594, 18.256], [4.388, 4.452, 6.353], [7.687, 9.447, 14.564], [7.135, 4.186, 6.286], [6.567, 8.348, 20.377], [8.097, 5.47, 6.661], [4.396, 1.841, 12.152], [2.338, 1.19, 6.097], [9.69, 2.802, 11.739], [5.652, 2.505, 7.73], [5.693, 7.281, 9.848], [7.056, 6.463, 10.177], [8.701, 0.512, 21.659], [0.326, 8.301, 8.722], [9.014, 1.774, 20.627], [5.387, 7.601, 8.33], [7.51, 8.94, 7.264], [8.719, 8.866, 12.246], [8.341, 6.93, 14.015], [2.685, 3.723, 8.065], [7.8, 0.941, 7.854], [0.299, 1.839, 11.088], [9.202, 10.196, 5.708], [5.899, 1.355, 11.71], [0.176, 9.542, 6.04], [8.737, 5.372, 14.169], [9.549, 5.746, 5.96], [5.236, 8.924, 12.042], [6.19, 7.983, 12.976], [5.148, 8.707, 6.069], [6.307, 1.23, 8.502], [0.181, 9.492, 7.654], [2.308, 8.986, 11.072], [4.309, 5.904, 13.309], [9.724, 8.462, 9.894], [4.391, 6.467, 10.437], [7.373, 5.08, 9.388], [5.132, 10.328, 6.325], [8.136, 4.551, 12.918], [1.743, 5.409, 6.125], [5.978, 4.854, 8.567], [10.408, 5.34, 13.96], [0.517, 6.892, 7.932], [2.826, 10.486, 10.814], [3.064, 1.498, 11.321], [0.481, 6.482, 6.358], [0.49, 7.967, 5.572], [2.345, 2.781, 5.64], [3.814, 0.568, 5.78], [5.764, 8.717, 10.533], [1.794, 8.436, 9.598], [2.341, 9.399, 16.627], [2.765, 4.144, 6.495], [6.256, 7.944, 7.0], [7.804, 3.9, 10.37], [5.803, 10.39, 12.396], [8.501, 5.274, 8.237], [6.211, 1.29, 10.105], [6.557, 0.323, 5.662], [7.849, 10.387, 6.593], [7.735, 8.28, 13.404], [1.653, 1.886, 12.014], [1.267, 0.123, 5.468], [10.106, 0.36, 10.987], [5.297, 0.058, 7.951], [2.272, 2.344, 8.81], [1.971, 1.234, 7.681], [5.749, 4.013, 7.176], [7.004, 6.656, 6.381], [9.975, 9.271, 11.311], [9.968, 2.215, 25.942], [6.201, 0.108, 19.961], [7.055, 3.89, 22.702], [2.649, 3.672, 20.896], [4.638, 0.487, 22.469], [3.57, 3.964, 26.369], [2.127, 7.462, 24.847], [4.718, 5.712, 25.935], [5.79, 5.811, 22.265], [2.419, 4.385, 14.858], [6.216, 0.088, 17.59], [9.966, 5.714, 25.951], [5.968, 5.713, 24.35], [6.01, 0.462, 26.316], [2.907, 0.4, 21.166], [6.653, 2.656, 17.646], [8.818, 7.465, 26.378], [1.96, 0.171, 22.797], [8.821, 0.471, 26.377], [1.916, 4.067, 22.67], [8.819, 3.963, 26.372], [4.716, 9.209, 25.941], [2.892, 7.691, 20.787], [0.717, 9.207, 24.366], [4.094, 9.298, 20.665], [0.625, 5.742, 22.356], [5.303, 8.097, 18.037], [0.761, 3.966, 26.315], [7.114, 7.546, 22.675], [8.019, 1.764, 15.399], [9.851, 4.442, 21.649], [3.245, 9.211, 24.553], [1.869, 7.524, 22.635], [1.93, 5.715, 20.745], [8.29, 3.516, 17.178], [8.497, 2.215, 24.553], [0.761, 0.464, 26.316], [7.383, 7.464, 24.844], [2.176, 7.391, 18.89], [3.569, 7.462, 26.368], [9.968, 9.213, 25.953], [5.648, 9.22, 22.071], [8.496, 9.216, 24.566], [3.242, 5.712, 24.552], [5.531, 1.732, 18.95], [0.724, 2.213, 24.36], [7.252, 5.712, 20.795], [4.55, 6.243, 19.819], [0.716, 5.717, 24.364], [3.248, 2.211, 24.559], [6.01, 3.969, 26.316], [8.14, 3.898, 20.908], [3.57, 0.46, 26.372], [0.369, 9.281, 22.343], [4.391, 3.762, 18.68], [4.07, 2.093, 20.651], [6.495, 5.379, 17.839], [7.384, 0.465, 24.849], [4.557, 7.382, 22.187], [8.495, 5.715, 24.563], [6.009, 7.459, 26.312], [8.409, 7.517, 20.886], [7.381, 3.965, 24.844], [5.541, 2.339, 22.23], [4.716, 2.212, 25.948], [4.528, 4.2, 21.954], [5.97, 2.219, 24.365], [9.839, 7.398, 22.302], [0.76, 7.464, 26.325], [5.97, 9.208, 24.359], [2.132, 3.962, 24.843], [2.133, 0.461, 24.845], [9.838, 0.44, 22.772], [7.147, 2.178, 12.32], [1.556, 1.946, 20.617], [0.92, 0.581, 18.376], [6.464, 9.18, 18.63], [4.856, 5.408, 18.311], [3.69, 0.794, 18.305], [10.046, 0.437, 14.064], [0.93, 8.845, 11.952], [9.797, 6.74, 19.642], [3.849, 5.894, 17.054], [8.809, 0.267, 15.188], [3.421, 2.199, 9.898], [5.371, 4.124, 11.548], [2.612, 4.555, 11.639], [1.36, 3.949, 19.094], [2.167, 1.562, 16.064], [2.045, 7.063, 14.61], [1.558, 9.31, 20.696], [9.463, 10.213, 16.614], [2.279, 0.431, 17.298], [0.892, 5.997, 18.861], [8.968, 3.996, 19.014], [0.834, 2.356, 9.632], [0.718, 5.714, 16.676], [9.848, 2.362, 17.322], [4.142, 5.244, 11.784], [8.418, 4.767, 15.587], [1.328, 5.628, 15.052], [10.528, 2.416, 19.224], [7.233, 0.561, 22.44], [6.518, 2.672, 20.472], [8.98, 9.531, 20.96]]}, "run_times": ["melt and quench of 2 cells with the learned potential PET-MAD, 64 runs (177 atoms): 2,389 to 5,946 s each on 4 vCPUs (AMD EPYC, Intel Xeon).", "r²SCAN relaxation, 128 runs (177 atoms): 175 to 1,146 s each on 16 vCPUs (AMD EPYC, Intel Xeon).", "HSE06 single point, 2 runs (177 atoms): 829 to 1,433 s each on 16 vCPUs (AMD EPYC, Intel Xeon)."]}